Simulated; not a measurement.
{"formula": "TlC3H2S", "space_group": "P-1", "property": "spin–orbit splittings at the band edges", "method": {"name": "r²SCAN with spin–orbit coupling", "program": "dft", "known_error": "In our tests on 11 semiconductors with no atom heavier than tellurium, r²SCAN's split-off energies were typically 5% under the measured ones (in Carrier and Wei, arXiv:cond-mat/0403409), while its gaps are usually too narrow, and its spin splittings have had only one test against measurement (Sakano et al., arXiv:1205.3005)."}, "notes": ["The bands, and so the gap, were made self-consistent with spin–orbit coupling, with no atom moved.", "The crystal has an inversion, which with time reversal keeps every level twofold, so no band's spins are split.", "Coordinates of k are in the reciprocal axes of the conventional cell.", "The remaining notes are on the crystal's structure and ground state.", "The gap in r²SCAN is typically 20 to 30% too narrow, by our tests.", "With spin–orbit coupling a gap in r²SCAN is usually too narrow, so it needn't be nearer the real one than the gap without."], "structure": {"cell": {"a": 6.598, "b": 6.981, "c": 9.55, "alpha": 71.03, "beta": 86.77, "gamma": 89.52}, "sites": [["Tl", "2i", 0.0426, 0.1181, 0.1377], ["Tl", "2i", 0.4995, 0.384, 0.8578], ["C", "2i", 0.0182, 0.5187, 0.3473], ["C", "2i", 0.1168, 0.3611, 0.6], ["C", "2i", 0.1346, 0.3789, 0.4507], ["C", "2i", 0.3637, 0.8625, 0.5953], ["C", "2i", 0.3782, 0.8824, 0.4457], ["C", "2i", 0.4849, 0.9793, 0.6534], ["H", "2i", 0.2092, 0.2514, 0.6768], ["H", "2i", 0.2567, 0.7531, 0.6684], ["H", "2i", 0.2825, 0.7879, 0.4059], ["H", "2i", 0.2396, 0.2819, 0.4147], ["S", "2i", 0.0407, 0.5401, 0.1577], ["S", "2i", 0.4614, 0.9589, 0.8425]], "relaxed_in": "r²SCAN", "starting_structure": "a measured one from the Crystallography Open Database"}, "values": {"r²SCAN_gap_without_the_coupling_eV": 1.94, "r²SCAN_gap_with_the_coupling_eV": 1.69, "valence_top_at": "near k = (0.47, 0.18, −0.22)", "conduction_bottom_at": "zone-boundary point k = (0.5, −0.5, 0)", "valence_spin_splitting_meV": 0, "valence_spin_splitting_coefficient_α_eV_Å": 0, "conduction_spin_splitting_meV": 0, "conduction_spin_splitting_coefficient_α_eV_Å": 0}, "ground_state": {"method": "r²SCAN", "program": "dft", "energy_above_hull_meV_per_atom": 143, "magnetic_order": "none"}, "notes_on_the_results": {"notes": ["Without the coupling, neither edge is a threefold level that lies clear of the other bands, so no split-off energy is given."]}, "run_times": {"this_property": ["r²SCAN+SOC single point with band energies (28 atoms, 24 k-points, with a search for the band edges over many further k-points): 32 s on 16 vCPUs (AMD EPYC)."]}}